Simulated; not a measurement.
{"formula": "SrAu2S2", "space_group": "I4_1/amd", "property": "self-trapping of a carrier as a small polaron", "of": {"carrier": "electron"}, "method": {"name": "r²SCAN+rVV10 supercell at one k-point, searched from several distortions in PBEsol, with the carrier's self-interaction avoided by taking its energy from an orbital of the distorted, neutral cell and its forces from a run with a twentieth of it, and corrected for the cell's size", "program": "VASP 6.6.1, with our DFT code for the permittivities, and pydefect 0.10.1 for the correction", "known_error": "In 34 cases in oxides and halides, of which only three were free holes, it agreed with measurement on whether a carrier traps itself."}, "notes": ["A starting distortion around a single atom was calculated for Au and Sr, and for no other element.", "The values leave out spin–orbit coupling.", "The remaining notes are on the crystal's structure and ground state.", "The gap in r²SCAN+rVV10 is typically 20 to 30% too narrow, by our tests.", "With spin–orbit coupling a gap in r²SCAN+rVV10 is usually too narrow, so it needn't be nearer the real one than the gap without."], "structure": {"origin_choice": 2, "cell": {"a": 6.139, "c": 12.59}, "sites": [["Sr", "4a", 0, 0.75, 0.125], ["Au", "8d", 0, 0, 0.5], ["S", "8e", 0, 0.25, 0.1123]], "relaxed_in": "r²SCAN+rVV10", "starting_structure": "a calculated one, made by putting other elements into a structure from the Materials Project or the Crystallography Open Database and relaxing it with the learned potential PET-OMat"}, "values": {"trapping_energy_eV": 0.0}, "ground_state": {"method": "r²SCAN+rVV10", "program": "our DFT code", "energy_above_hull_meV_per_atom": 6, "magnetic_order": "none"}, "notes_on_the_results": {"notes": ["The supercell has 50 atoms, and its images lie 11.6 Å apart. In that cell, at one mean-value k-point, away from Γ, VASP relaxed three starting distortions with PBEsol, in which none bound the electron, and then the likeliest of them with r²SCAN+rVV10. In r²SCAN+rVV10, at that k-point, the undistorted cell's lowest empty orbital is 54% on Au, 40% on Sr and 6% on S, counting only what lies within spheres about the atoms, which would miss much of it if it is s-like.", "No self-trapped electron was found. Held on a single Au (one with 2 S neighbours), it costs 0.55 eV more than a free electron at the conduction-band bottom, and is on the verge of spreading out. So the trapping energy is given as 0. A large polaron, wider than the cell, isn't ruled out."]}, "run_times": {"this_property": ["Our DFT code, r²SCAN single point, 2 runs (10 atoms): 11 s (36 k-points) and 11 s (144 k-points) on 4 vCPUs (AMD EPYC).", "Our DFT code, r²SCAN single point with band energies, 2 runs (10 atoms, 36 k-points): 9 s (bands at 19 k-points) and 16 s (bands at 49 k-points) on 4 vCPUs (AMD EPYC).", "Our DFT code, r²SCAN DFPT Γ-point phonons, permittivity and Born charges with their ground state (10 atoms, 75 k-points, further k-points of its own for the field's response): 44 s on 16 vCPUs (AMD EPYC).", "pydefect, finite-size charge corrections: 2 s on 4 vCPUs (Intel Xeon)."]}}